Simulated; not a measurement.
{"formula": "NaIrF5", "space_group": "C2/c", "property": "band gap", "method": {"name": "HSE06, without phonons or spin–orbit coupling", "program": "The DFT code (and the DFT code for the ground state's spin–orbit coupling)", "known_error": "In our one test on a magnet of a 4d or 5d metal HSE06's gap was about 2 eV wider than the measured one, and in 44 magnetic insulators of 3d metals it missed by 0.7 eV on average."}, "notes": ["Spin–orbit coupling, which is left out, may change this gap.", "An atomic sphere holds only a third to three quarters of a 4d or 5d ion's spin.", "Coordinates of k are in the reciprocal axes of the conventional cell.", "The remaining notes are on the crystal's structure and ground state.", "The magnetic orders were compared without spin–orbit coupling, which is strong on Ir, and can change which is lowest.", "r²SCAN can choose the wrong magnetic order, or give one to a crystal that really has none."], "caution": "The crystal's structure or ground state is in some doubt; see the notes after the results.", "structure": {"cell": {"a": 9.055, "b": 6.647, "c": 7.51, "beta": 114.49}, "sites": [["Na", "4e", 0, 0.4686, 0.25], ["Ir", "4a", 0, 0, 0], ["F", "4e", 0, 0.1041, 0.25], ["F", "8f", 0.0221, 0.2836, 0.9672], ["F", "8f", 0.2301, 0.0304, 0.6249]], "relaxed_in": "r²SCAN", "starting_structure": "a calculated one from the Alexandria database"}, "values": {"band_gap_eV": 2.36, "gap_type": "indirect, but nearly direct", "valence_top_at": "zone-boundary point k = (1, 0, 0)", "conduction_bottom_at": "zone-boundary point k = (0.5, 0.5, 0)", "least_direct_gap_eV": 2.37, "least_direct_gap_at": "zone-boundary point k = (0.5, 0.5, 0)", "band_gap_with_spin_orbit_eV": null, "sizes_of_the_largest_moments_within_atomic_spheres_μB": {"Ir": 0.52}}, "ground_state": {"method": "r²SCAN", "program": "The DFT code, and the DFT code for spin–orbit coupling, in r²SCAN's locally collinear form", "energy_above_hull_meV_per_atom": 6, "band_gap_eV": 0.76, "band_gap_with_spin_orbit_eV": 0.79, "magnetic_order": "antiferromagnetic", "kind_of_order_is_decided_in_this_method": false}, "notes_on_the_results": {"notes": ["HSE06 with spin–orbit coupling isn't set up here for magnets. The change that the coupling makes in r²SCAN would leave a gap of 2.39 eV, but what it does to this partly filled shell there needn't hold in HSE06.", "The remaining notes are on the crystal's structure and ground state.", "The crystal lies 6 meV per atom above another structure of this formula, one built by analogy with a form of AgCoF₅, in space group C2/c too but with its atoms arranged differently.", "The magnetic order is undecided, since the lowest states are too close to rank with confidence.", "The gap depends on the order: in r²SCAN and on the same k-points, another state, with a net moment of 1.0 μB per formula unit, has a gap that is 0.14 eV narrower.", "The two runs' gaps are 0.81 eV with the coupling and 0.79 eV without it, and the gap that is given adds that change to the ground state's own. With the coupling, single spins ended up to 18° from their starting order and axis, so its changes include that.", "With spin–orbit coupling, Ir's spin density can point many ways within each atom, and r²SCAN has no unique form for that. The run with it takes the locally collinear form, which follows the spin's direction at each point. The gap and Ir's spin can depend strongly on that choice, and on the code. The projected form, which is the DFT code's default and takes only the spin along one axis, tends to give narrower gaps, and the multicollinear form wider ones. None is known to be the most accurate."]}, "run_times": {"this_property": ["HSE06 single point with band energies (14 atoms, 45 k-points, bands at 6 k-points, spin-polarised): 31 s on 16 vCPUs (AMD EPYC)."]}}